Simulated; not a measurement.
{"material": "amorphous Zn₆₄Sn₃₆ oxide", "nominal_atomic_percent": {"O": 57.63, "Sn": 15.25, "Zn": 27.12}, "how_its_cells_were_made": "The learned potential PET-MAD-S 1.6 cooled 6 melts of about 99 atoms (starting temperature 3300 to 3800 K) at 72 to 84 K/ps, with its pressure corrected to DFT's, to 45% of their starting temperature, and then to 300 K in a few ps. VASP, in r²SCAN+rVV10 without spin, then relaxed each glass's atoms and volume at 0 K. Springs kept the hot anions from pairing. So fast a quench leaves more disorder than a real glass has, and the composition may really crystallise or unmix.", "cells": 6, "density": {"method": "The volume that VASP's r²SCAN+rVV10 gave after the learned potential's quench.", "known_error": "It was 4% from the measured density (root mean square) in 45 oxide glasses and dense films.", "g_per_cm3": 6.17}, "thermal_conductivity": {"method": "Calculated by the harmonic theory of Allen and Feldman, in r²SCAN+rVV10 without spin, by our plane-wave PAW DFT code. That relaxed each cell's atoms again at its volume, to 0.003 eV/Å, and found its force constants by perturbation theory, at 500 eV and Γ. They were interpolated to 4×4×4 wavevectors, with the long-ranged forces of the Born charges. A mode's diffusivity sums its couplings to the others by the heat flux, and we gave that sum's delta function a Gaussian's standard deviation of 0.97 to 1 meV, which is four spacings of the lower half of the modes. The modes have Bose–Einstein statistics, and the structure is frozen at every temperature. Anharmonicity, the long free paths of sound waves, any electrons' heat and a film's interfaces are left out.", "known_error": "It usually reads low, and it failed its check on films. For about 55 bulk oxide glasses at room temperature, it gave a median 0.8 of the measured value, and 0.65 to 1.1 for eight in ten. About a quarter of those were measured as diffusivities, which we multiplied by our own heat capacities. For 19 oxide and nitride films the median was 0.8 too, but that range was 0.5 to 1.6, and it predicted the changes between one laboratory's films no better than assuming none. In–Zn and In–Ga–Zn oxides read 0.45 to 0.75, and no oxide of Hf or Zr could be checked. Other temperatures are nearly unchecked, and the cold values can be much lower still, as Si₃N₄'s was at 100 K.", "numerical_tests": "In tests on three to fourteen oxide cells each, other k-points, a higher cutoff or HSE06 moved the value at 300 K by under 2%. Twice the atoms moved Al₂O₃'s by 2%, and SiO₂'s by −1 ± 8%. VASP's force constants, with our own sum, agreed within 3% in two cells.", "cautions": ["Some of these results are doubtful; see the notes after them."], "at_300_k_w_per_m_k": 0.815, "its_standard_error_over_the_cells": 0.007, "by_cell_at_300_k_w_per_m_k": {"1": 0.825, "2": 0.817, "3": 0.807, "4": 0.803, "5": 0.843, "6": 0.798}, "thermal_diffusivity_at_300_k_mm2_per_s": 0.304, "by_temperature_w_per_m_k": {"100 K": 0.461, "150 K": 0.605, "200 K": 0.703, "250 K": 0.77, "300 K": 0.815, "400 K": 0.871, "500 K": 0.901, "600 K": 0.918}, "notes_on_the_results": {"cautions": ["In cell 3, the Bragg reflections are near or over our limit for a glass, so there may be some crystalline order."]}}, "minimum_thermal_conductivity": {"method": "Cahill and Pohl's formula, for comparison, with the speeds of sound from Voigt's averages of VASP's r²SCAN+rVV10 elastic constants. For those a learned potential proposed how the ions follow a strain.", "known_error": "For about 75 oxides and nitrides, the value at 300 K was a median 1.0 times the measured one, and 0.7 to 1.6 for eight in ten. Such cells' Young's moduli average about a fifth under the measured ones, so the speeds are probably a tenth low.", "longitudinal_and_transverse_speeds_km_per_s": [5.05, 2.56], "at_300_k_w_per_m_k": 0.95, "at_high_temperature_w_per_m_k": 1.1}, "thermodynamics": {"method": "Our harmonic sums over the same r²SCAN+rVV10 modes of our DFT code, at constant volume.", "known_error": "They weren't checked against measurements. They leave out anharmonicity, expansion, the glass transition and the configurational entropy.", "heat_capacity_j_per_g_k": {"100 K": 0.197, "150 K": 0.284, "200 K": 0.351, "250 K": 0.4, "300 K": 0.435, "400 K": 0.478, "500 K": 0.503, "600 K": 0.517}, "vibrational_entropy_at_300_k_j_per_k_and_mole_of_atoms": 21.9, "zero_point_energy_mev_per_atom": 62.1}, "vibrations": {"method": "Our sums over the same harmonic r²SCAN+rVV10 modes and Allen–Feldman diffusivities of our DFT code, with the cells pooled. A participation ratio is 1 where all atoms share a mode's energy equally.", "known_error": "They weren't checked against measurements. In four cells of various glasses, VASP's wavenumbers agreed within about 5 cm⁻¹ (root mean square). So small a cell describes the lowest band poorly, and overstates a localised mode's participation ratio.", "columns": ["per cent of the modes", "their mean diffusivity in mm²/s", "per cent of the conductivity at 300 K", "their mean participation ratio at Γ", "per cent of the infrared intensity at Γ, by the Born charges of every cell"], "by_wavenumber_per_cm": {"0 to 50": [1.8, 0.834, 6.4, 0.17, 0.3], "50 to 100": [9.2, 0.439, 16.8, 0.29, 1.4], "100 to 150": [12.6, 0.377, 19.4, 0.32, 1.9], "150 to 200": [10.1, 0.367, 14.6, 0.38, 4.3], "200 to 250": [9.0, 0.307, 10.5, 0.39, 5.4], "250 to 300": [7.3, 0.203, 5.4, 0.36, 6.6], "300 to 350": [6.1, 0.19, 4.0, 0.27, 13.6], "350 to 400": [5.9, 0.217, 4.1, 0.25, 13.2], "400 to 450": [6.4, 0.237, 4.6, 0.26, 14.8], "450 to 500": [6.6, 0.252, 4.6, 0.27, 13.2], "500 to 550": [6.2, 0.239, 3.8, 0.25, 9.4], "550 to 600": [6.3, 0.205, 3.0, 0.22, 5.6], "600 to 650": [5.2, 0.166, 1.8, 0.17, 4.4], "650 to 700": [4.2, 0.118, 0.9, 0.11, 3.6], "700 to 750": [2.3, 0.048, 0.2, 0.05, 1.5], "750 to 800": [0.8, 0.02, 0.0, 0.03, 0.7], "800 to 850": [0.1, 0.003, 0.0, 0.02, 0.0]}}, "dielectric_response": {"method": "Perturbation theory in r²SCAN+rVV10 by our DFT code, on a shifted 2×2×2 mesh, with the ions' part from the harmonic modes at Γ. One soft mode can dominate that part in a cell, so these are medians over every cell.", "known_error": "These weren't themselves checked against measurements. In 356 oxide cells both constants were a median 2% above those of a method in VASP, whose static constant erred by about 25% against measured oxides. That one was 1.6 to 1.8 times too high for five of nine films with much La or Zr, and only 0.4 to 0.6 of the four highest measured constants, those of Nb₂O₅, SrTa₂O₆, LaLuO₃ and a bismuth borate.", "electronic_dielectric_constant": 4.36, "static_dielectric_constant": 15.8, "mean_born_charges_e": {"O": -2.08, "Sn": 3.99, "Zn": 2.17}}, "run_times": ["r²SCAN+rVV10 relaxation, perturbation theory with a field and Allen–Feldman sums in our DFT code, 6 runs (97 to 99 atoms): 475 to 721 s each on 16 vCPUs (AMD EPYC)."]}